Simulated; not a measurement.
{"formula": "LiCaIrH6", "space_group": "F-43m", "property": "electric field gradients and quadrupole couplings", "method": {"name": "r²SCAN", "program": "dft", "known_error": "In our tests on 74 crystals, 83 quadrupole couplings of various elements lay typically 10% from the measured ones, and within 25% four times in five, though small ones can be far off."}, "notes": ["The gradients are for atoms at rest. Vzz is the tensor's principal value of largest size. A coupling is the size of eQVzz/h, for the isotope's tabulated quadrupole moment Q (Stone, IAEA, INDC(NDS)-0833, 2021).", "Spin–orbit coupling is left out, which can move the gradients at and beside Ir. In our tests it moved some heavy elements' by next to nothing, and Bi's in Bi₂Se₃ by over half.", "Our tests had no ²H.", "The remaining notes are on the crystal's structure and ground state.", "The gap in r²SCAN is typically 20 to 30% too narrow, by our tests.", "With spin–orbit coupling a gap in r²SCAN is usually too narrow, so it needn't be nearer the real one than the gap without."], "structure": {"cell": {"a": 7.002}, "sites": [["Li", "4a", 0, 0, 0], ["Ca", "4b", 0.5, 0.5, 0.5], ["Ir", "4c", 0.25, 0.25, 0.25], ["H", "24g", 0.0125, 0.25, 0.25]], "relaxed_in": "r²SCAN", "starting_structure": "a calculated one, made by putting other elements into a structure from the Materials Project or the Crystallography Open Database and relaxing it with the learned potential PET-OMat"}, "values": {"sites": {"Li": {"Vzz_1e21_V_per_m2": 0.0}, "Ca": {"Vzz_1e21_V_per_m2": 0.0}, "Ir": {"Vzz_1e21_V_per_m2": 0.0}, "H": {"Vzz_1e21_V_per_m2": 1.17, "asymmetry": 0.21, "Vzz_axis": "along ⟨100⟩ (towards a neighbouring Ir)", "isotope": "2H", "quadrupole_coupling_size_MHz": 0.081, "highest_NQR_line_MHz": 0.065}}}, "ground_state": {"method": "r²SCAN", "program": "dft", "energy_above_hull_meV_per_atom": 0, "magnetic_order": "none"}, "run_times": {"this_property": ["r²SCAN single point with electric field gradients (9 atoms, 432 k-points): 5 s on 4 vCPUs (Intel Xeon)."]}}